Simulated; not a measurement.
{"formula": "CdO", "space_group": "Fm-3m", "property": "the optical frequencies, with the atoms that move in each", "method": {"name": "lattice dynamics at Γ, starting from the crystal as relaxed in revPBE", "program": "our DFT code", "run_in": "revPBE", "as_run": ["Our DFT code calculated the vibrations at Γ by perturbation theory in revPBE, for the relaxed crystal."], "in_general": "The harmonic frequencies at the zone centre of the primitive cell are calculated in the ground state's own method and magnetic order, for a metal or an insulator. They leave out the longitudinal shift, anharmonicity and the rest of the zone, so they can't show that a crystal is stable. Against 15 or more crystals' measurements, r²SCAN's and HSE06's highest frequency was typically 2 or 3% off, more if soft. Our DFT code gives the force constants, or VASP the forces on displaced atoms, from which our own scripts take them. The scripts impose the crystal's symmetry and the acoustic sum rule, and find the modes."}, "notes": ["Our DFT code calculated the vibrations at Γ by perturbation theory in revPBE, for the relaxed crystal."], "values": {"lowest_optical_vibration_at_Γ_in_cm⁻¹": 213, "highest_vibration_at_Γ_without_the_longitudinal_shift_in_cm⁻¹": 213}, "structure": {"cell": {"a": 4.808}, "sites": [["Cd", "4a", 0, 0, 0], ["O", "4b", 0.5, 0.5, 0.5]], "relaxed_in": "revPBE", "starting_structure": "a measured one from the Crystallography Open Database"}, "notes_on_the_results": {"notes": ["Optical vibrations at Γ in cm⁻¹: 213 (×3). Its kinetic energy is 88% O and 12% Cd.", "Each element's frequency in cm⁻¹, if one of its atoms moved in every primitive cell, all in step, with the other atoms held, as a root mean square over sites and directions: Cd 75 and O 199. That leaves out the forces between an atom and its own copies, the nearest 3.4 Å away, so an atom that moved alone could be far faster. The root mean square of all the frequencies at Γ, with the three acoustic ones as zero, is 151 cm⁻¹."]}, "run_times": {"this_calculation": ["Our DFT code, revPBE DFPT Γ-point phonons with their ground state (2 atoms, 19×19×19 k-mesh): 27 s on 4 vCPUs (Intel Xeon)."]}}